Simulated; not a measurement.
{"formula": "Ti(HAsO4)2·H2O", "space_group": "P2_1/c", "property": "Bader charges", "method": {"name": "r²SCAN+rVV10, with Bader's analysis of the density", "program": "our DFT code", "known_error": "In our tests on over 100 crystals, our DFT code's and VASP's mean charges of an element differed by 0.01 e in the median, and by about 0.3 e at most, in perchlorates, where our DFT code's match a calculation with all the electrons."}, "notes": ["A Bader charge is not an oxidation state: in a salt it's usually smaller, and in an alloy it also counts how the atoms share the space.", "Our own script averages the atoms' charges, and gives any maximum of the density on a bond between two like atoms of a non-metal or metalloid to those atoms.", "The remaining notes are on the crystal's structure and ground state.", "In a wide-gap oxide of Ti, V, Nb, Ta, Mo or W, the gap in r²SCAN+rVV10 is typically 0 to 15% below the measured edge of absorption, by our tests."], "values": {"mean_charges_e": {"Ti": 2.44, "H": 0.64, "As": 2.88, "O": -1.2}, "mean_basin_volumes_Å3": {"Ti": 6.8, "H": 1.8, "As": 7.6, "O": 15.4}}, "structure": {"cell": {"a": 8.738, "b": 5.05, "c": 16.184, "beta": 110.43}, "sites": [["Ti", "4e", 0.2422, 0.2428, 0.4893], ["H", "4e", 0.1597, 0.0774, 0.2411], ["H", "4e", 0.2007, 0.6093, 0.2539], ["H", "4e", 0.3072, 0.716, 0.831], ["H", "4e", 0.4265, 0.7365, 0.732], ["As", "4e", 0.001, 0.7419, 0.3902], ["As", "4e", 0.4688, 0.7379, 0.6016], ["O", "4e", 0.0488, 0.0612, 0.4121], ["O", "4e", 0.0979, 0.2455, 0.2223], ["O", "4e", 0.131, 0.1237, 0.065], ["O", "4e", 0.1691, 0.5531, 0.4134], ["O", "4e", 0.2625, 0.7257, 0.767], ["O", "4e", 0.3009, 0.5754, 0.0589], ["O", "4e", 0.3684, 0.1314, 0.416], ["O", "4e", 0.4381, 0.0773, 0.0666], ["O", "4e", 0.476, 0.2443, 0.7865]], "relaxed_in": "r²SCAN+rVV10", "starting_structure": "a calculated one from the Materials Project"}, "ground_state": {"method": "r²SCAN+rVV10", "program": "our DFT code", "energy_above_hull_meV_per_atom": 0, "magnetic_order": "none"}, "run_times": {"this_property": ["Our DFT code, r²SCAN+rVV10 single point with Bader charges (64 atoms, 60 k-points): 33 s on 16 vCPUs (AMD EPYC)."]}}